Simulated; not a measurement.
{"formula": "Zn3Ga2Te6", "space_group": "C2", "property": "relaxed structure and formation energy", "method": {"name": "r²SCAN+rVV10", "program": "dft", "known_error": "On compounds with a large volume per atom in our tests, it missed measured formation enthalpies by 0.06 eV per atom and volumes by 1.7% on average. Its competing phases and elements may have used any of our builds. Put on one zero, their energies agreed within 0.13 meV per atom in nine of ten, but about one magnetic run in fifty ended in another state."}, "notes": ["A learned potential took the relaxation's first steps, and DFT finished it. No distortion of lower symmetry was looked for, except any that an order of spins or orbitals brings, so the crystal may be unstable against one.", "The values with spin–orbit coupling rest on a further run, with no atom moved. All the others leave it out.", "The hull is built from a list of measured and predicted phases of these elements, in the same method. Most of those were relaxed by a learned potential and then loosely by DFT, which in a few left the potential's cell as it was.", "A label such as Zn1 counts that element's sites, in the structure's order.", "The formation energy is relative to hcp Zn, α-Ga and trigonal Te.", "Our list of phases has no other structure of this formula, so none was compared.", "The relaxed crystal is itself among the listed phases, one from the Materials Project.", "Without spin–orbit coupling, a narrow gap in r²SCAN+rVV10 of a compound of Sb, Te, Hg or Tl can be too wide as well as too narrow.", "With spin–orbit coupling a gap in r²SCAN+rVV10 is usually too narrow, so it needn't be nearer the real one than the gap without."], "structure": {"cell": {"a": 13.479, "b": 5.98, "c": 8.471, "beta": 109.04}, "sites": [["Zn", "2a", 0, 0, 0], ["Zn", "4c", 0.1613, 0.5318, 0.8235], ["Ga", "4c", 0.1656, 0.5394, 0.3376], ["Te", "4c", 0.0012, 0.7962, 0.2714], ["Te", "4c", 0.1558, 0.261, 0.5751], ["Te", "4c", 0.1664, 0.2787, 0.0827]], "relaxed_in": "r²SCAN+rVV10", "before_relaxation": {"source": "a calculated one from the Materials Project", "space_group": "C2", "cell": {"a": 13.77, "b": 6.064, "c": 8.665, "beta": 109.34}, "sites": [["Zn", "2a", 0, 0, 0], ["Zn", "4c", 0.1613, 0.5327, 0.8255], ["Ga", "4c", 0.166, 0.5426, 0.3372], ["Te", "4c", 0.0011, 0.7967, 0.2699], ["Te", "4c", 0.1566, 0.2655, 0.5748], ["Te", "4c", 0.1667, 0.2793, 0.0837]]}}, "values": {"formation_energy_eV_per_atom": -0.466, "energy_above_hull_meV_per_atom": 12, "cohesive_energy_eV_per_atom": 2.84, "band_gap_eV": 1.09, "gap_is_direct": false, "least_direct_gap_eV": 1.17, "density_g_per_cm3": 5.67, "volume_Å3_per_atom": 29.34, "magnetic_order": "none", "formation_energy_with_spin_orbit_eV_per_atom": -0.458, "band_gap_with_spin_orbit_eV": 0.86, "least_direct_gap_with_spin_orbit_eV": 0.94, "dimensions_of_bonding": 3, "is_polar": true, "nearest_neighbours_Å": {"Ga–Te": 2.6, "Zn–Te": 2.6}, "neighbours": {"Zn1": "4 Te (2 at 2.60 and 2 at 2.70 Å) [ZnTe₄ tetrahedron, angles 104 to 124°]", "Zn2": "4 Te (1 at 2.61, 1 at 2.64 and 2 at 2.65 Å) [ZnTe₄ tetrahedron, angles 107 to 113°]", "Ga": "4 Te at 2.60 to 2.67 Å [GaTe₄ tetrahedron, angles 105 to 114°]", "Te1": "2 Zn at 2.60 and 2.61 Å and 1 Ga at 2.60 Å", "Te2": "2 Ga at 2.63 and 2.65 Å and 1 Zn at 2.64 Å", "Te3": "3 Zn (2 at 2.65 and 1 at 2.70 Å) and 1 Ga at 2.67 Å"}, "lowest_mixture_of_other_formulas": [{"formula": "ZnGa2Te4", "space_group": "I-4", "share_of_atoms": 0.636, "formation_energy_eV_per_atom": -0.447, "structure_is_from": "the Materials Project"}, {"formula": "ZnTe", "space_group": "F-43m", "share_of_atoms": 0.364, "formation_energy_eV_per_atom": -0.534, "structure_is_from": "the Materials Project"}], "energy_above_that_mixture_meV_per_atom": 12}, "measured": ["Measured on Zn3Ga2Te6 (alloy, F-43m): band gap 1.53 eV (300 K, handbook value)."], "notes_on_the_results": {"notes": ["Through its 4 Te, Zn1 shares corners with 6 Zn (Zn–Te–Zn 104 to 110°) and 4 Ga. Through its 4 Te, Zn2 shares corners with 5 Zn (Zn–Te–Zn 104 to 111°) and 5 Ga. Through its 4 Te, Ga shares corners with 7 Zn and 2 Ga (Ga–Te–Ga 105°).", "No moments survive from a start with parallel spins.", "The band gap is indirect, from Γ to the zone-boundary point k = (0.5, 0.5, 0). The least direct gap lies at Γ. Here k is in the reciprocal axes of the conventional cell."]}, "run_times": {"relaxation_and_ground_state": ["r²SCAN+rVV10 single point, 2 runs (11 atoms, 30 k-points): 17 s and 33 s (spin-polarised) on 4 vCPUs (AMD EPYC).", "r²SCAN+rVV10 single point (11 atoms, 135 k-points): 10 s on 16 vCPUs (AMD EPYC).", "r²SCAN+rVV10 relaxation (11 atoms, 30 k-points, 5 steps): 12 s on 16 vCPUs (AMD EPYC).", "r²SCAN+rVV10 single point with band energies, 2 runs (11 atoms, 36 k-points): 14 s (bands at 44 k-points) and 15 s (bands at 86 k-points) on 16 vCPUs (AMD EPYC).", "r²SCAN+rVV10 single point with band energies (11 atoms, 36 k-points, bands at 10 k-points): 17 s on 4 vCPUs (AMD EPYC).", "r²SCAN+rVV10+SOC single point with band energies, 2 runs (11 atoms, 30 k-points): 20 s (bands at 10 k-points) and 37 s (with a search for the band edges over many further k-points) on 16 vCPUs (AMD EPYC).", "Together these used 33 vCPU-minutes."]}}